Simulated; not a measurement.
{"formula": "Cs3NaZn2Cl8", "space_group": "P-3m1", "property": "Bader charges", "method": {"name": "r²SCAN+rVV10, with Bader's analysis of the density", "program": "our DFT code", "known_error": "In our tests on over 100 crystals, our DFT code's and VASP's mean charges of an element differed by 0.01 e in the median, and by about 0.3 e at most, in perchlorates, where our DFT code's match a calculation with all the electrons."}, "notes": ["A Bader charge is not an oxidation state: in a salt it's usually smaller, and in an alloy it also counts how the atoms share the space.", "Our own script averages the atoms' charges, and gives any maximum of the density on a bond between two like atoms of a non-metal or metalloid to those atoms.", "The remaining notes are on the crystal's structure and ground state.", "The gap of a halide in r²SCAN+rVV10 is typically 25 to 35% too narrow, by our tests."], "values": {"mean_charges_e": {"Cs": 0.88, "Na": 0.88, "Zn": 1.17, "Cl": -0.73}, "mean_basin_volumes_Å3": {"Cs": 38.4, "Na": 8.8, "Zn": 12.4, "Cl": 34.6}}, "structure": {"cell": {"a": 7.221, "c": 9.43}, "sites": [["Cs", "1a", 0, 0, 0], ["Cs", "2d", "1/3", "2/3", 0.368], ["Na", "1b", 0, 0, 0.5], ["Zn", "2d", "1/3", "2/3", 0.7844], ["Cl", "2d", "1/3", "2/3", 0.0176], ["Cl", "6i", 0.1672, 0.8328, 0.6852]], "relaxed_in": "r²SCAN+rVV10", "starting_structure": "a calculated one from the Alexandria database"}, "ground_state": {"method": "r²SCAN+rVV10", "program": "our DFT code", "energy_above_hull_meV_per_atom": 9, "magnetic_order": "none"}, "run_times": {"this_property": ["Our DFT code, r²SCAN+rVV10 single point with Bader charges (14 atoms, 100 k-points): 35 s on 4 vCPUs (Intel Xeon)."]}}